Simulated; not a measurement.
{"formula": "CdC4N2H4Cl2", "space_group": "C2/m", "property": "point defect", "of": {"defect": "N vacancy"}, "method": {"name": "HSE06 supercell at one k-point, with the atoms held where r²SCAN+rVV10 left them after a search in PBEsol, and corrected for its size", "program": "VASP 6.6.1, with our DFT code for the band gap and the permittivities, and pydefect 0.10.1 for the correction", "known_error": "Seven anion vacancies' levels were 0.5 eV from measured ones on average."}, "notes": ["Charges from +3 to −1 were calculated, in a supercell of 78 atoms whose images lie 9.9 Å apart. There, at one mean-value k-point, away from Γ, VASP relaxed 14 defect structures with PBEsol, and then, with r²SCAN+rVV10, the best at each charge that the defect held. A relaxation stops, often at its first step in the second functional, once it is predicted to gain under 4 meV more in the first or 8 meV in the second, and that gain is counted. One that runs out of steps may have up to 50 meV left. The size correction (after Kumagai and Oba) uses a static permittivity of 4.3 to 5.3 by axis.", "The remaining notes are on the crystal's structure and ground state.", "The gap in r²SCAN+rVV10 is typically 20 to 30% too narrow, by our tests."], "caution": "Some of these results are doubtful; see the notes after them.", "values": {"host_band_gap_eV": 3.85, "stable_charges": [0, -1], "transition_levels": [{"charges": "0/-1", "above_valence_band_eV": 2.69, "below_conduction_band_eV": 1.16}]}, "structure": {"cell": {"a": 11.722, "b": 7.524, "c": 3.725, "beta": 94.37}, "sites": [["Cd", "2a", 0, 0, 0], ["C", "8j", 0.0912, 0.4078, 0.9104], ["N", "4g", 0, 0.3164, 0], ["H", "8j", 0.1647, 0.3332, 0.8348], ["Cl", "4i", 0.1578, 0, 0.537]], "relaxed_in": "r²SCAN+rVV10", "starting_structure": "a measured one from the Crystallography Open Database"}, "ground_state": {"method": "r²SCAN+rVV10", "program": "our DFT code", "energy_above_hull_meV_per_atom": 196, "magnetic_order": "none"}, "notes_on_the_results": {"notes": ["VASP then ran HSE06 on three of the defect's structures and on the perfect cell, with the atoms held. Those are the states that were stable in r²SCAN or might become so, and the hybrid hasn't tested any other charge. The valence-band top is the perfect cell's highest level, moved by r²SCAN's step from its k-point to the true top, and the gap of 3.8 eV is HSE06's by our DFT code.", "As the Fermi level rises through the gap, the defect's charge goes from 0 to −1. (0/−1) lies 2.69 eV above the valence-band top and 1.16 eV below the conduction-band bottom. No positive state was found to be stable in the gap (though the crossing (+1/0) lies only 0.19 eV inside the valence band).", "Counting from the valence-band top, the study from r²SCAN+rVV10's energies, in the same gap, has (0/−1) at 2.71 eV.", "At a charge of 0, with one unpaired electron and 71% of the atoms' spin on two C, its 2 nearest C (at first 1.33 Å away) move about 0.35 Å inwards, and two C have formed a bond of 1.37 Å. At a charge of −1, its 2 nearest C (at first 1.33 Å away) move about 0.3 Å inwards, and two C have formed a bond of 1.42 Å.", "HSE06 often makes so wide a gap too narrow, by a few tenths of an eV or, in the widest, by over 2 eV, so levels may lie further from one edge or both than is given, and one just inside the true gap may be missed."]}, "run_times": {"this_property": ["Our DFT code, r²SCAN single point, 2 runs (13 atoms): 7 s (54 k-points) and 14 s (240 k-points) on 4 vCPUs (AMD EPYC).", "Our DFT code, r²SCAN single point with band energies (13 atoms, 54 k-points, bands at 118 k-points): 6 s on 16 vCPUs (AMD EPYC).", "Our DFT code, r²SCAN single point with band energies, 2 runs (13 atoms, 54 k-points): 6 s (bands at 35 k-points) and 6 s (bands at 15 k-points) on 4 vCPUs (AMD EPYC).", "Our DFT code, HSE06 single point with band energies (13 atoms, 54 k-points, bands at 4 k-points): 40 s on 16 vCPUs (Intel Xeon).", "Our DFT code, r²SCAN single point with band energies (13 atoms, 135 k-points, bands at 4 k-points): 11 s on 4 vCPUs (AMD EPYC).", "Our DFT code, r²SCAN DFPT Γ-point phonons, permittivity and Born charges with their ground state (13 atoms, 54 k-points, further k-points of its own for the field's response): 19 s on 16 vCPUs (AMD EPYC).", "pydefect, finite-size charge corrections, 15 runs: 2 to 3 s each on 4 vCPUs, summing to 36 s.", "Its runs, timed or not, include those on the perfect crystal, and the semilocal search for the defect's structures."]}}